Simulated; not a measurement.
{"formula": "HfFe4In", "space_group": "F-43m", "property": "relaxed structure and formation energy", "method": {"name": "r²SCAN", "program": "dft", "known_error": "On magnetic metals in our tests, it missed measured formation enthalpies by 0.08 eV per atom and volumes by 2% on average. Its competing phases and elements may have used any of our builds. Put on one zero, their energies agreed within 0.13 meV per atom in nine of ten, but about one magnetic run in fifty ended in another state."}, "notes": ["A learned potential took the relaxation's first steps, and DFT finished it. No distortion of lower symmetry was looked for, except any that an order of spins or orbitals brings, so the crystal may be unstable against one.", "The values with spin–orbit coupling rest on a further run, with no atom moved and the spins started along c. All the others leave it out.", "The hull is built from a list of measured and predicted phases of these elements, in the same method. Most of those were relaxed by a learned potential and then loosely by DFT, which in a few left the potential's cell as it was.", "In our tests the cohesive energies of 22 transition metals missed by 0.4 eV per atom on average, and a compound carries its elements' errors in proportion.", "The states at the Fermi level are averaged over about 0.1 eV.", "Our list of phases has no other structure of this formula, so none was compared.", "r²SCAN puts the magnetic metals Cr, Fe and Co too low in energy beside many of their compounds, so one that has been made can seem unstable, most of all where that element is among its competing phases. In our tests, the formation energies of CoSb, Co₂P, Zr₂Co, HfCo₂, FeGe, FeSi and Cr₃Si lay about 0.1 to 0.2 eV per atom above measured ones, but those of Pt's alloys with Cr or Fe (CrPt₃, FePt, FePt₃ and Fe₃Pt) lay about as far below.", "r²SCAN can give a metal moments that are too large, or that the real one lacks, and can choose the wrong order."], "structure": {"cell": {"a": 7.028}, "sites": [["Hf", "4a", 0, 0, 0], ["Fe", "16e", 0.6264, 0.6264, 0.6264], ["In", "4c", 0.25, 0.25, 0.25]], "relaxed_in": "r²SCAN", "before_relaxation": {"source": "a calculated one from the Alexandria database", "space_group": "F-43m", "cell": {"a": 6.964}, "sites": [["Hf", "4a", 0, 0, 0], ["Fe", "16e", 0.6245, 0.6245, 0.6245], ["In", "4c", 0.25, 0.25, 0.25]]}}, "values": {"formation_energy_eV_per_atom": -0.106, "energy_above_hull_meV_per_atom": 32, "cohesive_energy_eV_per_atom": 4.68, "band_gap_eV": 0.0, "states_at_fermi_level_per_eV_per_atom": 1.06, "unenhanced_sommerfeld_coefficient_mJ_per_K2_per_mol_of_atoms": 2.5, "density_g_per_cm3": 9.89, "volume_Å3_per_atom": 14.46, "magnetic_order": "ferrimagnetic", "kind_of_order_is_decided_in_this_method": true, "net_moment_μB_per_formula_unit": 8.74, "formation_energy_with_spin_orbit_eV_per_atom": -0.109, "band_gap_with_spin_orbit_eV": 0.0, "states_at_fermi_level_with_spin_orbit_per_eV_per_atom": 1.0, "dimensions_of_bonding": 3, "is_polar": false, "nearest_neighbours_Å": {"Fe–Fe": 2.46, "Hf–Fe": 2.91, "Fe–In": 2.92}, "neighbours": {"Hf": "12 Fe at 2.91 Å and 4 In at 3.04 Å", "Fe": "6 Fe (3 at 2.46 and 3 at 2.51 Å), 3 Hf at 2.91 Å and 3 In at 2.92 Å [icosahedron]", "In": "12 Fe at 2.92 Å and 4 Hf at 3.04 Å"}, "lowest_mixture_of_other_formulas": [{"formula": "HfFe5", "space_group": "F-43m", "share_of_atoms": 0.6, "formation_energy_eV_per_atom": -0.133, "structure_is_by_analogy": true}, {"formula": "Hf2In5", "space_group": "P4/mbm", "share_of_atoms": 0.233, "formation_energy_eV_per_atom": -0.251, "structure_is_from": "the Materials Project"}, {"formula": "Fe", "share_of_atoms": 0.167}], "energy_above_that_mixture_meV_per_atom": 32}, "notes_on_the_results": {"notes": ["The formation energy is relative to hcp Hf, ferromagnetic bcc Fe and tetragonal In."]}, "run_times": {"relaxation_and_ground_state": ["The learned potential PET-OMat, first guess at the structure, which DFT may not use (6 atoms): 9 s on 4 vCPUs (Intel Xeon).", "r²SCAN single point, 2 runs (6 atoms, spin-polarised): 12 s (5×5×5 k-mesh) and 25 s (8×8×8 k-mesh, light settings) on 4 vCPUs (AMD EPYC).", "r²SCAN relaxation (6 atoms, 8×8×8 k-mesh, spin-polarised, 6 steps): 25 s on 4 vCPUs (AMD EPYC).", "r²SCAN relaxation, 4 runs (spin-polarised): from 21 s (12 atoms, 216 k-points, 6 steps) to 40 s (12 atoms, 256 k-points, 7 steps) on 16 vCPUs (AMD EPYC), summing to 1.7 min.", "r²SCAN single point, 8 runs: from 8 s (6 atoms, 8×8×8 k-mesh, light settings) to 43 s (12 atoms, 256 k-points, spin-polarised, light settings) on 4 vCPUs (AMD EPYC), summing to 3.3 min.", "r²SCAN single point, 2 runs (12 atoms, spin-polarised): 15 s (500 k-points) and 22 s (256 k-points, light settings) on 16 vCPUs (AMD EPYC).", "r²SCAN single point with band energies (6 atoms, 1,024 k-points, bands at 96 k-points, spin-polarised): 32 s on 4 vCPUs (AMD EPYC).", "r²SCAN single point with density of states (6 atoms, 6×6×6 k-mesh, 12×12×12 k-mesh for the density of states, spin-polarised): 17 s on 4 vCPUs (AMD EPYC).", "r²SCAN+SOC single point with density of states (6 atoms, 6×6×6 k-mesh, 12×12×12 k-mesh for the density of states): 70 s on 16 vCPUs (AMD EPYC).", "Together these used 78 vCPU-minutes."]}}